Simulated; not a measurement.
{"formula": "Sr8Rh2N", "space_group": "C2/m", "property": "electric field gradients and quadrupole couplings", "method": {"name": "r²SCAN+rVV10", "program": "dft", "known_error": "In our tests on 74 crystals, 83 quadrupole couplings of various elements lay typically 10% from the measured ones, and within 25% four times in five, though small ones can be far off."}, "notes": ["The gradients are for atoms at rest. Vzz is the tensor's principal value of largest size. A coupling is the size of eQVzz/h, for the isotope's tabulated quadrupole moment Q (Stone, IAEA, INDC(NDS)-0833, 2021). A site's number counts its element's sites in the structure's order."], "caution": "Some of these results are doubtful; see the notes after them.", "structure": {"cell": {"a": 23.362, "b": 4.01, "c": 8.474, "beta": 91.41}, "sites": [["Sr", "4i", 0.1112, 0, 0.9974], ["Sr", "4i", 0.1178, 0, 0.4894], ["Sr", "4i", 0.246, 0, 0.244], ["Sr", "4i", 0.4907, 0, 0.7955], ["Rh", "4i", 0.3527, 0, 0.7543], ["N", "2a", 0, 0, 0]], "relaxed_in": "r²SCAN+rVV10", "starting_structure": "a calculated one from the Alexandria database"}, "values": {"sites": {"Sr1": {"Vzz_1e21_V_per_m2": -7.08, "asymmetry": 0.15, "isotope": "87Sr", "quadrupole_coupling_size_MHz": 52.2, "highest_NQR_line_MHz": 8.69}, "Sr2": {"Vzz_1e21_V_per_m2": 4.0, "asymmetry": 0.23, "isotope": "87Sr", "quadrupole_coupling_size_MHz": 29.5, "highest_NQR_line_MHz": 4.9}, "Sr3": {"Vzz_1e21_V_per_m2": 2.96, "asymmetry": 0.5, "isotope": "87Sr", "quadrupole_coupling_size_MHz": 21.8, "highest_NQR_line_MHz": 3.56}, "Sr4": {"Vzz_1e21_V_per_m2": 6.32, "asymmetry": 0.33, "isotope": "87Sr", "quadrupole_coupling_size_MHz": 46.6, "highest_NQR_line_MHz": 7.7}, "Rh": {"Vzz_1e21_V_per_m2": null}, "N": {"Vzz_1e21_V_per_m2": 0.92, "asymmetry": 0.99, "isotope": "14N", "quadrupole_coupling_size_MHz": 0.455, "highest_NQR_line_MHz": 0.455}}}, "ground_state": {"method": "r²SCAN+rVV10", "program": "dft", "energy_above_hull_meV_per_atom": 50, "magnetic_order": "none"}, "notes_on_the_results": {"notes": ["In 10²¹ V/m², Vzz comes out as +0.74 (asymmetry 0.29) at Rh. That isn't given as a value, since it changes much with the k-points.", "By Löwdin's projections, N's p orbital along the axis of Vzz holds 1.38 electrons, and the two across it 1.41 each on average. These counts move charge from anions to cations, so they compare only between sites with like neighbours, and to about 0.03 electron. In our tests an imbalance of under 0.2 electron followed the gradient poorly.", "At Sr1, Sr2, Sr3 and Sr4, a coarser mesh of k-points may change the gradient by up to a quarter, or by 0.04 × 10²¹ V/m² where it is small.", "Where the asymmetry is near 1, Vzz's sign and axis say little."]}, "run_times": {"this_property": ["r²SCAN+rVV10 single point with electric field gradients, 2 runs (11 atoms): 17 s (240 k-points) and 29 s (560 k-points) on 16 vCPUs (AMD EPYC).", "r²SCAN+rVV10 single point (11 atoms, 240 k-points): 28 s on 16 vCPUs (AMD EPYC).", "Together these used 20 vCPU-minutes."]}}